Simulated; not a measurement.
{"formula": "Zr4CoAl", "space_group": "P4/mcc", "property": "altermagnetism and spin splitting", "method": {"name": "r²SCAN", "program": "dft", "known_error": "Its classing of a given order agreed with a second analysis for all 137 antiferromagnets in our tests, so it is as sure as the calculated order and structure."}, "notes": ["The remaining notes are on the crystal's structure and ground state.", "r²SCAN puts the magnetic metals Cr, Fe and Co too low in energy beside many of their compounds, so one that has been made can seem unstable, most of all where that element is among its competing phases."], "caution": "The crystal's structure or ground state is in some doubt; see the notes after the results.", "structure": {"cell": {"a": 6.602, "c": 5.447}, "sites": [["Zr", "8m", 0.1474, 0.3222, 0], ["Co", "2a", 0, 0, 0.25], ["Al", "2c", 0.5, 0.5, 0.25]], "relaxed_in": "r²SCAN", "starting_structure": "a calculated one from the Alexandria database"}, "values": {"is_altermagnet": false, "largest_spin_moment_within_a_sphere_μB": 0.44}, "ground_state": {"method": "r²SCAN", "program": "dft", "energy_above_hull_meV_per_atom": 72, "magnetic_order": "antiferromagnetic"}, "notes_on_the_results": {"notes": ["In the calculated order, spins are parallel out to 5.45 Å, and opposed in all of the Co–Co pairs at 6.60 Å and in all at 7.14 Å. The real crystal's pattern can be another.", "It isn't an altermagnet, since a translation takes one spin's atoms to the other's, which makes the two spins' bands the same at every k-point. None of the orders that were searched is one.", "The remaining notes are on the crystal's structure and ground state.", "DFT often gives a metal weak moments that the real one lacks, so this one's may not be real."]}}